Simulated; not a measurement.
{"step": "CH3CH2OH* → CH3CHOH* + H*", "covered_by": "(EtCp)*, 3 in the cell, or 1.9 a nm²", "abbreviations": {"EtCp": "ethylcyclopentadienyl, C7H9"}, "face": "Ir(111)", "about": "Part of a network of reactions for the thermal atomic layer deposition of Ir on itself. The slab was cut from the crystal at rev-vdW-DF2's lattice (a = 3.859 Å), and is 11.1 Å thick, with its lowest 67% of atoms held. In rev-vdW-DF2's tests of this slab with Cl, CO and an adatom, a finer k-mesh than the energies' moved an energy of adsorption by up to 0.02 eV (1.0%), a wider cell (where the site was the same) by 0.05 eV (2.3%), and more held layers by 0.06 eV (2.9%), where the percentages are of those energies' mean size.", "method": "Plane-wave PAW DFT in our DFT code. rev-vdW-DF2 made the structures and vibrations, from starts that learned potentials proposed, and r²SCAN+rVV10, optB88-vdW and RPBE are single points on those structures. optB88-vdW is close kin to rev-vdW-DF2, so their agreement shows little. RPBE has no dispersion, so it binds large fragments too weakly, to the slab and to each other. A star marks what is adsorbed. Energies are electronic, with no zero-point energy unless they say so. PET-MAD ran with D3 dispersion. The slab is Ir150, with its lowest 100 atoms held, in a cell of 1.61 nm² by 30 Å, with a dipole correction. Its k-mesh is 2×2 shifted for structures and 3×3 shifted for energies, which are extrapolated from a Gaussian smearing of 0.2 eV. Each energy had a search for lower electronic states. rev-vdW-DF2's also tested for a magnet, and the other methods have spin only where it found one. In a bond or a structure the slab's atoms are marked (s) and the layer's (l), and z is from the slab's highest atom under the layer alone. Atoms count as bonded within 1.22 times the sum of their covalent radii plus 0.1 Å, and hollows of different stacking aren't told apart. Wavenumbers are with the slab held still, so by the reduced mass the stretch of a bond to one of its atoms is too low, by up to about half where that atom is much the lighter. The layer is held still too, so the stretch of a heavy atom's bond to one of its light atoms can be several times too low. The layer's copies are spectators, and whatever the equation names is added to them. Every structure has that same count, which stay whole on the slab but are arranged anew, and its energy is taken against the layer alone, as its own search arranged it, which needn't be the lowest way. What is added can squeeze the spectators into the rest of a small cell, which can cost more than on a wide face at this coverage. Only a metal atom that is added, bare or in a complex, may bond to spectators, and not if one of its ligands is their like. Any other bond to one counts as another species, and so as another step. Whether such a layer would form, or last at a process's temperature, isn't tested here. Each reactant and product is at its lowest found, in a cell of its own with the whole layer.", "the_layer_alone_in_rev-vdW-DF2": {"copies_by_their_bonds": {"C to 1 Ir (×5)": 3}}, "search": "The learned potential PET-MAD began 18 scans and 40 guesses with the bonds half made, tried tops in 112 further arrangements of the spectators, and refined the lowest. DFT tried 3 of its lowest paths, and a lower one may exist. Moves between sites, of the spectators too, are taken to be faster than the step.", "known_errors": ["Against 15 barriers of small molecules on Ru, Rh, Ir and NiAl, derived from measurements (three are those of functionals that match molecular beams, one of them RPBE), the mean absolute error was 0.41 eV (46% of the mean size) in rev-vdW-DF2, 0.50 (55%) in r²SCAN+rVV10, 0.35 (39%) in optB88-vdW and 0.16 (18%) in RPBE. On average rev-vdW-DF2 put the 7 from the gas 0.56 eV (77%) too low, the 5 splittings on the surface 0.29 eV (31%) too low and the 3 recombinations 0.28 eV (22%) too high. In rev-vdW-DF2, 29 differences between them of over 0.2 eV (0.87 on average) were 58% off, and 86% had the right sign. So rev-vdW-DF2 missed our pass mark (0.2 eV and 25%, with differences under 50% off and 85% right in sign). RPBE met it. Trends between faces are barely tested. No measured case had a halogen, a precursor or a large ligand, or was on Mo or a silicide.", "That check is of clean faces. Among spectators only two values were checked, water's binding among O on Ru and CO's barrier to burning among O on Rh (with 0.44 of a layer, against the measured 0.5), and the mean absolute error was 0.18 eV (20% of the mean size) in rev-vdW-DF2, 0.33 (37%) in r²SCAN+rVV10, 0.18 (21%) in optB88-vdW and 0.27 (30%) in RPBE. These are too few for a pass.", "A lower arrangement may exist. A fragment that is no step's reactant has seldom had such a start.", "Of 161 random states and tops on covered faces, a search twice as long from another seed found one lower by over 0.1 eV for 29 (18%), by 1.12 eV at most, and only a higher one for 25. It found one for 1 of the 2 that had none.", "In 14 random cases with no spin in the narrower cells, VASP's r²SCAN+rVV10 gave the saddles' heights over their two ends within 0.008 eV of this program's on average (1.0% of their mean size), and 0.04 eV at worst."], "outcome": "The top is a saddle that was converged on DFT's forces, with a negative curvature along its mode. DFT relaxations from its two sides gave the structures before and after it. Those could stop at 0.05 eV/Å, so either may be a shelf and no true minimum.", "top_above_the_reactants_eV": {"covered": {"rev-vdW-DF2": 0.68, "r²SCAN+rVV10": 0.63, "optB88-vdW": 0.8, "RPBE": 0.82, "range": "0.19 eV, 26% of their mean size (0.17 eV without RPBE)"}, "clean": {"rev-vdW-DF2": 0.66, "r²SCAN+rVV10": 0.7, "optB88-vdW": 0.75, "RPBE": 0.69}}, "top_above_the_free_molecule_eV": {"covered": {"rev-vdW-DF2": 0.0, "r²SCAN+rVV10": -0.12, "optB88-vdW": -0.01, "RPBE": 0.7, "range": "0.82 eV, 395% of their mean size (0.12 eV without RPBE)", "signs": "differ, but only by RPBE's"}, "clean": {"rev-vdW-DF2": -0.12, "r²SCAN+rVV10": -0.3, "optB88-vdW": -0.08, "RPBE": 0.72}}, "top_above_the_products_eV": {"covered": {"rev-vdW-DF2": 0.71, "r²SCAN+rVV10": 0.78, "optB88-vdW": 0.75, "RPBE": 0.92, "range": "0.21 eV, 27% of their mean size (0.07 eV without RPBE)"}, "clean": {"rev-vdW-DF2": 0.91, "r²SCAN+rVV10": 1.06, "optB88-vdW": 0.92, "RPBE": 0.69}}, "reaction_energy_eV": {"covered": {"rev-vdW-DF2": -0.03, "r²SCAN+rVV10": -0.16, "optB88-vdW": 0.05, "RPBE": -0.1, "range": "0.21 eV, of values near zero (0.21 eV without RPBE)", "signs": "differ"}, "clean": {"rev-vdW-DF2": -0.24, "r²SCAN+rVV10": -0.35, "optB88-vdW": -0.18, "RPBE": 0.0}}, "rise_of_the_top_from_the_clean_face_eV": {"rev-vdW-DF2": 0.12, "r²SCAN+rVV10": 0.17, "optB88-vdW": 0.07, "RPBE": -0.02, "range": "0.19 eV, of values near zero (0.10 eV without RPBE)", "signs": "too near zero to tell"}, "rates": {"about": "By transition-state theory, at kT/h over the highest in free energy of the top and the two sides, with no tunnelling, diffusion or count of equivalent paths. Where two fragments meet, a constant is per site, and is to be multiplied by both coverages. The adsorbate's atoms vibrate harmonically on a rigid slab, with imaginary modes and those under 50 cm⁻¹ raised to that, which understates the entropy of what is loosely bound. They leave out the layer's own vibrations and the entropy of its arrangements.", "°C": [200, 300, 400], "forward": {"rev-vdW-DF2_zero_point_change_to_the_top_eV": -0.14, "rev-vdW-DF2_prefactor_over_the_top_at_300_°C_per_s": "1.2e+12", "log10_rate_constant_per_s": {"rev-vdW-DF2": [6.3, 7.3, 8.1], "r²SCAN+rVV10": [6.8, 7.8, 8.5], "optB88-vdW": [4.9, 6.2, 7.1], "RPBE": [4.8, 6.1, 7.0], "range": [2.0, 1.7, 1.5], "range_without_RPBE": [1.9, 1.6, 1.4]}}, "backward": {"rev-vdW-DF2_zero_point_change_to_the_top_eV": -0.04, "rev-vdW-DF2_prefactor_over_the_top_at_300_°C_per_s": "4.9e+13", "log10_rate_constant_per_s": {"rev-vdW-DF2": [6.5, 7.8, 8.7], "r²SCAN+rVV10": [5.7, 7.2, 8.2], "optB88-vdW": [6.0, 7.4, 8.4], "RPBE": [4.3, 6.0, 7.2], "range": [2.2, 1.8, 1.5], "range_without_RPBE": [0.8, 0.6, 0.5]}}, "from_the_gas": {"about": "Of an ideal gas that is trapped at every collision, and then either leaves or takes this step, on 15 sites a nm². It assumes a free way to where the path begins, which may be a ready hole in the layer, so the real chance may be orders of magnitude lower.", "collisions_per_site_and_s_at_10_Pa": [12000.0, 11000.0, 10000.0], "log10_chance_per_collision_if_the_way_in_is_free": {"rev-vdW-DF2": [-2.6, -2.7, -2.7], "r²SCAN+rVV10": [-1.3, -1.6, -1.8], "optB88-vdW": [-2.6, -2.7, -2.7], "RPBE": [-10.1, -8.9, -8.0], "range": [8.8, 7.3, 6.2], "range_without_RPBE": [1.3, 1.1, 0.9]}}}, "in_rev-vdW-DF2": {"apart": {"CH3CH2OH*": "no bond to the slab", "CH3CHOH*": "C to 1 Ir", "H*": "H to 1 Ir"}, "along_the_path": {"before": {"eV_against_the_top_on_the_structures_mesh": -0.68, "parting_C5–H6_Å": 1.11, "bonded": "no bond to the slab"}, "top": {"eV_against_the_top_on_the_structures_mesh": 0.0, "parting_C5–H6_Å": 1.54, "bonded": "C to 1 Ir; H to 1 Ir"}, "after": {"eV_against_the_top_on_the_structures_mesh": -0.53, "parting_C5–H6_Å": 2.53, "bonded": "C to 1 Ir; H to 2 Ir"}}, "at_the_top": {"bonds_to_the_slab_Å": {"C5–Ir(s)": [2.4], "H6–Ir(s)": [1.64]}, "own_bonds_Å": {"C1–H2": 1.1, "C1–H3": 1.1, "C1–H4": 1.1, "C1–C5": 1.51, "C5–H7": 1.1, "C5–O8": 1.39, "O8–H9": 0.99}, "bader_charge_e": 0.04, "bader_charges_e": {"C1": 0.03, "H2": 0.01, "H3": 0.01, "H4": 0.01, "C5": 0.46, "H6": 0.01, "H7": 0.05, "O8": -1.08, "H9": 0.53}, "work_function_eV": {"the_layer_alone": 3.85, "with_it": 3.9}, "wavenumbers_cm-1": "791i 51 55 76 201 223 230 398 435 492 556 858 922 1002 1073 1149 1245 1333 1360 1414 1429 1967 2927 2936 2992 3010 3274", "to_the_nearest_spectators_Å": ["H9–H(l) 2.75", "H3–H(l) 2.97", "H7–H(l) 3.38"], "structure_Å": "C1 0.00 0.00 3.20; H2 -0.71 0.84 3.27; H3 0.95 0.38 2.80; H4 0.16 -0.40 4.22; C5 -0.52 -1.10 2.31; H6 -0.93 -0.05 1.26; H7 0.22 -1.91 2.18; O8 -1.76 -1.55 2.75; H9 -2.07 -2.23 2.10; Ir(s) -0.49 -0.90 -0.08; H(l) -4.76 -2.37 2.64; H(l) 2.94 2.55 2.38; H(l) 2.94 -3.87 2.64"}}, "notes": ["CH3CH2OH* is bound differently on the clean face (O to 1 Ir), so the two faces' values are of unlike states.", "Some of the clean face's values are from a cell of another width."], "doubts": ["The barrier to getting through the layer from the gas has no estimate here, and may be what limits this step."], "run_times": ["a search for a fragment's layers with the learned potential PET-MAD (262 atoms): 4,219 s on 16 vCPUs (AMD EPYC).", "anneals by molecular dynamics, and relaxations with a learned potential, and not DFT (198 atoms): 129 s on one shared H100.", "relaxations with a learned potential, and not DFT (198 atoms): 2 s on one shared H100.", "rev-vdW-DF2 relaxation of a slab in our DFT code, 4 runs (198 atoms): 288 to 540 s each on 16 vCPUs (AMD EPYC).", "a run of our DFT code that needed more memory, 2 runs (198 atoms): 354 to 375 s each on 16 vCPUs (AMD EPYC).", "rev-vdW-DF2 single point on a slab in our DFT code, with a search for lower electronic states, 3 runs (198 to 207 atoms): 757 to 1,091 s each on 32 vCPUs (AMD EPYC, Intel Xeon).", "a search for a fragment's poses with the learned potential PET-MAD (159 atoms): 1,469 s on 16 vCPUs (Intel Xeon).", "a search for a step's saddles with the learned potential PET-MAD, 2 runs (159 to 207 atoms): 2,035 to 4,269 s each on 16 vCPUs (AMD EPYC).", "a search for a fragment's poses among spectators with the learned potential PET-MAD (207 atoms): 1,187 s on 16 vCPUs (Intel Xeon).", "rev-vdW-DF2 search for a saddle and its ends in our DFT code, with the learned potential PET-MAD choosing the steps (207 atoms): 4,536 s on 16 vCPUs (Intel Xeon).", "r²SCAN+rVV10 single point on a slab in our DFT code, with a search for lower electronic states (198 atoms): 1,107 s on 16 vCPUs (AMD EPYC).", "optB88-vdW single point on a slab in our DFT code, with a search for lower electronic states (198 atoms): 340 s on 16 vCPUs (AMD EPYC).", "RPBE single point on a slab in our DFT code, with a search for lower electronic states (198 atoms): 311 s on 16 vCPUs (AMD EPYC).", "rev-vdW-DF2 single point on a slab in our DFT code, with a search for lower electronic states (198 atoms): 130 s on 16 vCPUs (AMD EPYC).", "r²SCAN+rVV10 single point on a slab in our DFT code, with a search for lower electronic states (207 atoms): 369 s on 32 vCPUs (AMD EPYC).", "optB88-vdW single point on a slab in our DFT code, with a search for lower electronic states (207 atoms): 175 s on 32 vCPUs (Intel Xeon).", "RPBE single point on a slab in our DFT code, with a search for lower electronic states (207 atoms): 146 s on 32 vCPUs (Intel Xeon).", "rev-vdW-DF2 force constants of an adsorbate by finite differences in our DFT code, 2 runs (207 atoms): 1,986 to 6,319 s each on 16 vCPUs (Intel Xeon)."]}